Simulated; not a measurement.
{"formula": "CsSmGeS4", "space_group": "P2_12_12_1", "property": "Bader charges", "method": {"name": "r²SCAN+rVV10, with Bader's analysis of the density", "program": "our DFT code", "known_error": "In our tests on ten compounds of lanthanides with 4f in the core, our DFT code's charge on the lanthanide was 0.03 to 0.08 e higher than VASP's, and no other element's differed by more."}, "notes": ["A Bader charge is not an oxidation state: in a salt it's usually smaller, and in an alloy it also counts how the atoms share the space.", "Our own script averages the atoms' charges, and gives any maximum of the density on a bond between two like atoms of a non-metal or metalloid to those atoms.", "The remaining notes are on the crystal's structure and ground state.", "Sm is calculated as trivalent, with its 4f electrons held in the core, so their moment and levels are left out. Its PAW file is pslibrary's, regenerated with an added f projector that was set by agreement with VASP.", "Sm's empty 4f level may really lie below the conduction band, and narrow the gap.", "The gap in r²SCAN+rVV10 is usually too narrow, unless a real 4f level lies inside it."], "structure": {"cell": {"a": 6.478, "b": 6.766, "c": 17.681}, "sites": [["Cs", "4a", 0.0069, 0.0087, 0.0314], ["Sm", "4a", 0.2067, 0.0168, 0.7729], ["Ge", "4a", 0.2094, 0.5175, 0.1647], ["S", "4a", 0.0596, 0.0144, 0.4095], ["S", "4a", 0.0613, 0.2443, 0.6447], ["S", "4a", 0.0995, 0.7527, 0.6525], ["S", "4a", 0.106, 0.5763, 0.2818]], "relaxed_in": "r²SCAN+rVV10", "starting_structure": "a calculated one from the Materials Project"}, "values": {"mean_charges_e": {"Cs": 0.84, "Sm": 1.98, "Ge": 1.4, "S": -1.05}, "mean_basin_volumes_Å3": {"Cs": 38.5, "Sm": 17.9, "Ge": 12.1, "S": 31.2}}, "ground_state": {"method": "r²SCAN+rVV10", "program": "our DFT code", "energy_above_hull_meV_per_atom": 0, "magnetic_order_without_4f_moments": "none"}, "run_times": {"this_property": ["Our DFT code, r²SCAN+rVV10 single point with Bader charges (28 atoms, 60 k-points): 40 s on 16 vCPUs (AMD EPYC)."]}}